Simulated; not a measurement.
{"formula": "Ba7AuBi2O2", "space_group": "I4/mmm", "property": "relaxed structure and formation energy", "method": {"name": "r²SCAN+rVV10", "program": "dft"}, "notes": ["A learned potential took the relaxation's first steps, and DFT finished it. No distortion of lower symmetry was looked for, except any that an order of spins or orbitals brings, so the crystal may be unstable against one.", "The hull is built from a list of measured and predicted phases of these elements, in the same method. Most of those were relaxed by a learned potential and then loosely by DFT, which in a few left the potential's cell as it was.", "In our tests the cohesive energies of 22 transition metals missed by 0.4 eV per atom on average, and a compound carries its elements' errors in proportion.", "Without spin–orbit coupling, which lowers free atoms of Tl, Pb, Bi and Po, the cohesive energy is too high.", "A label such as Ba1 counts that element's sites, in the structure's order.", "The formation energy is relative to bcc Ba, fcc Au, rhombohedral Bi and O₂ molecules.", "Our list of phases has no other structure of this formula, so none was compared.", "r²SCAN+rVV10 can give a metal moments that are too large, or that the real one lacks, and can choose the wrong order."], "caution": "Some of these results are doubtful; see the notes after them.", "structure": {"cell": {"a": 5.321, "c": 28.943}, "sites": [["Ba", "2a", 0, 0, 0], ["Ba", "4e", 0, 0, 0.1984], ["Ba", "8g", 0, 0.5, 0.0918], ["Au", "2b", 0, 0, 0.5], ["Bi", "4e", 0, 0, 0.3214], ["O", "4e", 0, 0, 0.0944]], "relaxed_in": "r²SCAN+rVV10", "before_relaxation": {"source": "a calculated one from the Alexandria database", "space_group": "I4/mmm", "cell": {"a": 5.374, "c": 30.18}, "sites": [["Ba", "2a", 0, 0, 0], ["Ba", "4e", 0, 0, 0.2016], ["Ba", "8g", 0, 0.5, 0.0945], ["Au", "2b", 0, 0, 0.5], ["Bi", "4e", 0, 0, 0.3205], ["O", "4e", 0, 0, 0.0914]]}}, "values": {"formation_energy_eV_per_atom": -1.564, "energy_above_hull_meV_per_atom": 48, "cohesive_energy_eV_per_atom": 4.08, "band_gap_eV": 0.0, "states_at_fermi_level_per_eV_per_atom": 0.05, "unenhanced_sommerfeld_coefficient_mJ_per_K2_per_mol_of_atoms": 0.13, "density_g_per_cm3": 6.52, "volume_Å3_per_atom": 34.14, "magnetic_order": "antiferromagnetic", "kind_of_order_is_decided_in_this_method": true, "net_moment_μB_per_formula_unit": 0.0, "dimensions_of_bonding": 3, "is_polar": false, "nearest_neighbours_Å": {"Ba–O": 2.66, "Ba–Bi": 3.56, "Ba–Au": 3.76}, "neighbours": {"Ba1": "2 O at 2.73 Å (180° apart), 8 Ba at 3.76 Å and 4 Au at 3.76 Å", "Ba2": "1 O at 3.01 Å and 5 Bi (1 at 3.56 and 4 at 3.81 Å)", "Ba3": "2 O at 2.66 Å (177° apart), 2 Bi at 3.66 Å, 6 Ba at 3.76 Å and 2 Au at 3.76 Å", "Au": "12 Ba at 3.76 Å [cuboctahedron]", "Bi": "9 Ba (1 at 3.56, 4 at 3.66 and 4 at 3.81 Å)", "O": "6 Ba (4 at 2.66, 1 at 2.73 and 1 at 3.01 Å) [OBa₆ octahedron, uneven bonds]"}, "lowest_mixture_of_other_formulas": [{"formula": "Ba4Bi2O", "space_group": "I4mm", "share_of_atoms": 0.583, "formation_energy_eV_per_atom": -1.729, "structure_is_from": "the Materials Project"}, {"formula": "BaO", "space_group": "Fm-3m", "share_of_atoms": 0.167, "formation_energy_eV_per_atom": -2.831, "structure_is_from": "the Materials Project"}, {"formula": "Ba3Au2", "space_group": "R-3", "share_of_atoms": 0.139, "formation_energy_eV_per_atom": -0.629, "structure_is_from": "the Materials Project"}, {"formula": "Ba3Au", "space_group": "P6_322", "share_of_atoms": 0.111, "formation_energy_eV_per_atom": -0.397, "structure_is_from": "our own calculations"}], "energy_above_that_mixture_meV_per_atom": 48}, "notes_on_the_results": {"notes": ["The states at the Fermi level are averaged over about 0.1 eV. Its bands overlap so little that this average may be what gives it most of them, so they and the Sommerfeld coefficient are only rough.", "Any gap is under 0.05 eV, as the valence and conduction bands touch or nearly do. They are at most 0.03 eV apart.", "Its bands and formation energy have no values with spin–orbit coupling, since the further runs for that didn't find the crystal's magnetic state again. In r²SCAN+rVV10 their gaps are 0.05 eV with it and none without it, on their own k-mesh.", "Its bands, in r²SCAN+rVV10, touch or overlap only slightly, and that functional can close a real gap.", "The calculation leaves out spin–orbit coupling, which would change its few states at the Fermi level."], "on_the_method": {"known_error": "On compounds with a large volume per atom in our tests, it missed measured formation enthalpies by 0.06 eV per atom and volumes by 1.7% on average. Its competing phases and elements may have used any of our builds. Put on one zero, their energies agreed within 0.13 meV per atom in nine of ten, but about one magnetic run in fifty ended in another state."}}, "run_times": {"relaxation_and_ground_state": ["The learned potential PET-MAD, first guess at the structure, which DFT may not use (12 atoms): 12 s on 4 vCPUs (AMD EPYC).", "r²SCAN+rVV10 single point, 2 runs (12 atoms): 14 s (25 k-points, spin-polarised) and 17 s (100 k-points, light settings) on 4 vCPUs.", "r²SCAN+rVV10 single point, 9 runs (spin-polarised): from 10 s (12 atoms, 100 k-points, light settings) to 50 s (24 atoms, 144 k-points) on 16 vCPUs (AMD EPYC), summing to 3.4 min.", "r²SCAN+rVV10 relaxation, 2 runs (spin-polarised): 17 s (12 atoms, 100 k-points, 6 steps) and 46 s (24 atoms, 60 k-points, 4 steps) on 16 vCPUs (AMD EPYC).", "r²SCAN+rVV10 single point with band energies, 2 runs (24 atoms, 144 k-points, spin-polarised): 61 s (bands at 11 k-points) and 2.2 min (bands at 96 k-points) on 16 vCPUs (AMD EPYC).", "r²SCAN+rVV10 single point with density of states, 2 runs (24 atoms, 36 k-points, 288-point k-mesh for the density of states, spin-polarised): 2.2 to 3.0 min each on 16 vCPUs (AMD EPYC).", "r²SCAN+rVV10+SOC single point with density of states, with its SCF unconverged (24 atoms, 36 k-points, 288-point k-mesh for the density of states): 41 min on 16 vCPUs (AMD EPYC).", "r²SCAN+rVV10+SOC single point with density of states (24 atoms, 36 k-points, 288-point k-mesh for the density of states): 25 min on 32 vCPUs (AMD EPYC).", "r²SCAN+rVV10+SOC single point with band energies (24 atoms, 36 k-points, bands at 7 k-points): 81 s on 16 vCPUs (AMD EPYC).", "Together these used 28 vCPU-hours."]}}